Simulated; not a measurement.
{"formula": "KAgCeCl6", "space_group": "P-31c", "property": "band gap", "method": {"name": "HSE06, without phonons or spin–orbit coupling, but for the values that name the coupling", "program": "dft", "known_error": "In our three tests on gaps that end in an empty f level, HSE06 without spin–orbit coupling lay 0 to 1.1 eV above the measured optical gap."}, "notes": ["HSE06's band edges were sought on its k-mesh, at points where the ground state's bands lie at or near their edges, and where its own levels pointed to a narrower gap. So a place that symmetry doesn't fix is usually taken from those bands, and is only rough.", "The change that spin–orbit coupling makes to the gap is from HSE06 made self-consistent with it.", "Coordinates of k are in the reciprocal axes of the conventional cell."], "structure": {"cell": {"a": 6.838, "c": 13.43}, "sites": [["K", "2b", 0, 0, 0], ["Ag", "2c", "1/3", "2/3", 0.25], ["Ce", "2d", "2/3", "1/3", 0.25], ["Cl", "12i", 0.0092, 0.3667, 0.6347]], "relaxed_in": "r²SCAN+rVV10", "starting_structure": "a calculated one from the Alexandria database"}, "values": {"band_gap_eV": 2.08, "gap_type": "direct", "valence_top_at": "near k = (0.67, −0.33, 0.33)", "conduction_bottom_at": "near k = (0.67, −0.33, 0.33)", "least_direct_gap_eV": 2.08, "band_gap_with_spin_orbit_eV": 1.92, "gap_type_with_spin_orbit": "indirect, but nearly direct", "conduction_bottom_with_spin_orbit_at": "Γ", "least_direct_gap_with_spin_orbit_eV": 1.93}, "ground_state": {"method": "r²SCAN+rVV10", "program": "dft", "energy_above_hull_meV_per_atom": 28, "band_gap_eV": 0.78, "magnetic_order": "none"}, "notes_on_the_results": {"notes": ["The conduction bands are as low at Γ, to within 0.01 eV."]}, "run_times": {"this_property": ["HSE06 single point with band energies, 2 runs (18 atoms): 2.0 min (32 k-points, bands at 2 k-points) and 2.2 min (12 k-points, bands at 3 k-points) on 16 vCPUs (Intel Xeon).", "r²SCAN+SOC single point with band energies (18 atoms, 32 k-points, with a search for the band edges over many further k-points): 28 s on 16 vCPUs (Intel Xeon).", "HSE06+SOC single point (18 atoms, 12 k-points): 4.7 min on 16 vCPUs (Intel Xeon).", "r²SCAN single point, 2 runs (18 atoms): 14 s (32 k-points) and 19 s (75 k-points) on 4 vCPUs (Intel Xeon).", "r²SCAN single point with band energies, 2 runs (18 atoms, 48 k-points): 9 s (bands at 36 k-points) and 12 s (bands at 16 k-points) on 16 vCPUs (Intel Xeon).", "Together these used 2.6 vCPU-hours."]}}